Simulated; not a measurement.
{"formula": "KReO4", "space_group": "I4_1/a", "property": "relaxed structure and formation energy", "method": {"name": "r²SCAN", "program": "our DFT code", "known_error": "On oxides and halides in our tests, it missed measured formation enthalpies by 0.07 eV per atom and volumes by 1% on average. Its competing phases and elements may have used one too. Put on one zero, their energies agreed within 0.13 meV per atom in nine of ten, but about one magnetic run in fifty ended in another state."}, "notes": ["A learned potential took the relaxation's first steps, and DFT finished it. No distortion of lower symmetry was looked for, except any that an order of spins or orbitals brings, so the crystal may be unstable against one.", "The values with spin–orbit coupling rest on a further run, with no atom moved. All the others leave it out. In our tests on six compounds, our DFT code and VASP differed by 0.01 eV per atom on average in the coupling's effect on the formation energy.", "The hull is built from a list of measured and predicted phases of these elements, in the same method. Most of those were relaxed by a learned potential and then loosely by DFT, which in a few left the potential's cell as it was.", "In our tests the cohesive energies of 22 transition metals missed by 0.4 eV per atom on average, and a compound carries its elements' errors in proportion.", "The formation energy is relative to bcc K, hcp Re and O₂ molecules.", "The gap in r²SCAN is typically 20 to 30% too narrow, by our tests."], "values": {"formation_energy_eV_per_atom": -2.054, "energy_above_hull_meV_per_atom": 0, "cohesive_energy_eV_per_atom": 5.35, "band_gap_eV": 4.59, "gap_is_direct": true, "least_direct_gap_eV": 4.59, "density_g_per_cm3": 4.73, "volume_Å3_per_atom": 16.91, "magnetic_order": "none", "formation_energy_with_spin_orbit_eV_per_atom": -2.043, "band_gap_with_spin_orbit_eV": 4.55, "least_direct_gap_with_spin_orbit_eV": 4.55, "dimensions_of_bonding": 3, "is_polar": false, "nearest_neighbours_Å": {"Re–O": 1.73, "K–O": 2.77}, "neighbours": {"K": "8 O (4 at 2.77 and 4 at 2.86 Å) [KO₈ triangular dodecahedron]", "Re": "4 O at 1.73 Å [ReO₄ tetrahedron]", "O": "1 Re at 1.73 Å and 2 K at 2.77 and 2.86 Å"}, "lowest_mixture_of_other_formulas": [{"formula": "K3Re2O8", "space_group": "P2_1/m", "share_of_atoms": 0.722, "formation_energy_eV_per_atom": -1.984, "structure_is_by_analogy": true}, {"formula": "Re2O7", "space_group": "P2_12_12_1", "share_of_atoms": 0.25, "formation_energy_eV_per_atom": -1.64, "structure_is_from": "the Materials Project"}, {"formula": "O2", "space_group": "C2/m", "share_of_atoms": 0.028, "formation_energy_eV_per_atom": -0.028, "structure_is_from": "the Materials Project"}], "energy_above_that_mixture_meV_per_atom": -211}, "measured": ["Measured at an unlisted temperature: a = 5.660 Å and c = 12.677 Å (Lock and Turner, Acta Crystallographica B 31, 1764, 1975; COD 2106705). The relaxed volume is 0.1% smaller. In the measured cell, the relaxed fractional coordinates put every atom within 0.06 Å of its measured place.", "Measured: density 4.68 g/cm³ (tetragonal).", "Measured: formation enthalpy -1097 kJ/mol (298 K).", "Measured: formation enthalpy -1104 kJ/mol (298 K).", "Measured: volume 16.92 Å³/atom (diffraction)."], "structure": {"origin_choice": 2, "cell": {"a": 5.699, "c": 12.495}, "sites": [["K", "4a", 0, 0.25, 0.125], ["Re", "4b", 0, 0.25, 0.625], ["O", "16f", 0.1244, 0.0336, 0.7039]], "relaxed_in": "r²SCAN", "before_relaxation": {"source": "a measured one from the Crystallography Open Database", "space_group": "I4_1/a", "origin_choice": 2, "cell": {"a": 5.66, "c": 12.677}, "sites": [["K", "4a", 0, 0.25, 0.125], ["Re", "4b", 0, 0.25, 0.625], ["O", "16f", 0.1177, 0.0288, 0.7022]]}}, "notes_on_the_results": {"notes": ["An estimate puts this formula's other structure higher. It rests on a stored DFT result in our DFT code's r²SCAN+rVV10, shifted by a fit to the scale of our DFT code's r²SCAN. Only the shift depends on a structure that a learned potential relaxed. The nearest is in space group Pnma, and is estimated to lie about 40 meV per atom higher.", "The relaxed crystal is itself among the listed phases, one from the Materials Project, and the Materials Project or the COD lists a sample in its space group.", "No moments survive from a start with parallel spins.", "The band gap is direct, at Γ."]}, "run_times": {"relaxation_and_ground_state": ["Our DFT code, r²SCAN single point, 3 runs (12 atoms): from 4 s (32 k-points) to 9 s (200 k-points) on 4 vCPUs (AMD EPYC), summing to 20 s.", "Our DFT code, r²SCAN relaxation (12 atoms, 4×4×4 k-mesh, 5 steps): 10 s on 4 vCPUs (AMD EPYC).", "Our DFT code, r²SCAN single point with band energies, 2 runs (12 atoms, 4×4×4 k-mesh): 6 s (bands at 3 k-points) and 9 s (bands at 44 k-points) on 4 vCPUs (AMD EPYC).", "Our DFT code, r²SCAN+SOC single point with band energies (12 atoms, 32 k-points, bands at 9 k-points): 7 s on 16 vCPUs (AMD EPYC).", "Together these used 4.9 vCPU-minutes."]}}